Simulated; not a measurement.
{"formula": "CuMg14MnO16", "space_group": "Pmmm", "property": "plasma frequency and Fermi velocity", "method": {"name": "r²SCAN+U (U = 1.7 eV on Mn)", "program": "The DFT code and BoltzTraP2 26.3.1", "known_error": "In our tests on 28 metals, its plasma frequencies missed the measured ones by 13% in the median and were mostly too high, most of all in the magnets Fe and FeSn, at 1.7 and 2.6 times the measured."}, "notes": ["BoltzTraP2 interpolated the bands from 325 irreducible k-points. The sums over the Fermi surface are at 300 K, without spin–orbit coupling. The plasma frequency is Drude's, unscreened. All electrons are taken to have one mean free path λ, which isn't calculated. Correlations that make electrons heavier are left out.", "These figures depend on the U, and this method can leave a real Mott insulator metallic.", "These are the figures of the magnetic order that is given, and can change much with that order.", "The remaining notes are on the crystal's structure and ground state.", "r²SCAN binds monovalent Cu in oxides too weakly against divalent Cu and the metal, by about 0.1 eV for each Cu atom in our test against measurement. So it makes Cu₂O unstable against CuO and Cu, though the real one is stable.", "r²SCAN+U can choose the wrong magnetic order, or give one to a crystal that really has none."], "caution": "Some of these results are doubtful; see the notes after them.", "structure": {"cell": {"a": 4.207, "b": 8.424, "c": 8.485}, "sites": [["Cu", "1a", 0, 0, 0], ["Mg", "1c", 0, 0, 0.5], ["Mg", "1g", 0, 0.5, 0.5], ["Mg", "2o", 0.5, 0.2455, 0], ["Mg", "2p", 0.5, 0.249, 0.5], ["Mg", "2s", 0.5, 0, 0.2491], ["Mg", "2t", 0.5, 0.5, 0.253], ["Mg", "4u", 0, 0.2474, 0.2509], ["Mn", "1e", 0, 0.5, 0], ["O", "1b", 0.5, 0, 0], ["O", "1d", 0.5, 0, 0.5], ["O", "1f", 0.5, 0.5, 0], ["O", "1h", 0.5, 0.5, 0.5], ["O", "2m", 0, 0.2542, 0], ["O", "2n", 0, 0.2504, 0.5], ["O", "2q", 0, 0, 0.2575], ["O", "2r", 0, 0.5, 0.2558], ["O", "4v", 0.5, 0.2503, 0.2487]], "relaxed_in": "r²SCAN+U (U = 1.7 eV on Mn)", "starting_structure": "a calculated one from the Materials Project"}, "values": {"plasma_frequency_eV": 1.03, "rms_fermi_velocity_1e5_m_per_s": 2.28, "resistivity_times_mean_free_path_1e-16_ohm_m2": 116, "lowest_plasma_frequency_eV": 0.05, "highest_plasma_frequency_eV": 1.38, "resistivity_times_mean_free_path_along_best_axis_1e-16_ohm_m2": 65.4, "resistivity_times_mean_free_path_along_worst_axis_1e-16_ohm_m2": null, "spin_polarisation_of_current_percent": 100}, "ground_state": {"method": "r²SCAN+U", "program": "dft", "energy_above_hull_meV_per_atom": 32, "magnetic_order": "ferrimagnetic", "kind_of_order_is_decided_in_this_method": false}, "notes_on_the_results": {"notes": ["The plasma frequency is 1.38 eV along a, 1.12 along b and 0.05 along c, with a root mean square of 1.03.", "The resistivity times λ is 65.4 × 10⁻¹⁶ Ω m² along a, 95.3 along b and 34000 along c, with a harmonic mean of 116. A product of over 999 isn't given as a value, since it is only rough, and the k-mesh's noise can make it far too low.", "The mean plasma frequency is 1.03 eV for the majority spin and 0.00 eV for the minority spin, which add in squares. In these sums the two spins have 0.07 and 0.00 states per eV and atom. With one relaxation time, the current's spin polarisation is 100%, in favour of the majority spin.", "A plasma frequency under 0.2 eV may be mostly the k-mesh's noise.", "The remaining notes are on the crystal's structure and ground state.", "The magnetic order is undecided, since the lowest states are too close to rank with confidence.", "The ground state's Fermi level lies about 1.1 eV below a gap of about 1.6 eV, with 1 hole between them for every 32 atoms.", "The crystal comes out as a metal with its U, which suits insulators: a U favours moments, and an order of charges or orbitals that would open a gap can be missed."]}, "run_times": {"this_property": ["r²SCAN+U single point with band energies, 5 runs (32 atoms, 720 k-points, spin-polarised): from 68 s (bands at 60 k-points) to 2.4 min (bands at 320 k-points) on 16 vCPUs (AMD EPYC), summing to 9.1 min.", "BoltzTraP2, band interpolation and Boltzmann transport, 3 runs (32 atoms, 3 bands): from 2 s (60 irreducible k-points) to 2 s (325 irreducible k-points) on 4 vCPUs (Intel Xeon), summing to 6 s.", "Together these used 2.4 vCPU-hours."]}}